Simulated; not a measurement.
{"formula": "KAg2AmTe4", "space_group": "I4mm", "property": "Bader charges", "method": {"name": "r²SCAN+rVV10, with Bader's analysis of the density", "program": "our DFT code", "known_error": "In our tests on over 100 crystals, our DFT code's and VASP's mean charges of an element differed by 0.01 e in the median, and by about 0.3 e at most, in perchlorates, where our DFT code's match a calculation with all the electrons."}, "notes": ["Sites are numbered by element in the order of the structure's list, and are given only where an element's atoms differ by 0.05 e or more.", "A Bader charge is not an oxidation state: in a salt it's usually smaller, and in an alloy it also counts how the atoms share the space.", "Our own script averages the atoms' charges, and gives any maximum of the density on a bond between two like atoms of a non-metal or metalloid to those atoms.", "Electrons between the atoms, as in an electride, count as an atom's unless the density has a maximum there.", "The values leave out spin–orbit coupling.", "The remaining notes are on the crystal's structure and ground state.", "Nearly all the compounds of Am from which the hull is built are copies of like elements' compounds, so a missing competing phase is likelier than usual.", "A partly filled 5f shell has several states in r²SCAN, and a calculation can end in one that is up to 0.1 eV per atom above the lowest, with another gap and another ranking of the magnetic orders. In our tests, r²SCAN's volumes for metals with moments on americium ran from 4 to 15% too large. In our tests against measurement, r²SCAN bound trivalent americium too weakly, by about 0.8 eV for each Am atom, and tetravalent by 0.4. So it can make americium divalent where it really isn't.", "The ground state's moments on americium are the spins alone, without the orbital moments that spin–orbit coupling brings. In trivalent americium, the usual kind, the orbital moment cancels the spin, so americium may really have no moment.", "DFT can miss strong correlation in the 5f bands of americium, so the real states at the Fermi level may be quite different.", "r²SCAN+rVV10 can give a metal moments that are too large, or that the real one lacks, and can choose the wrong order."], "caution": "The crystal's structure or ground state is in some doubt; see the notes after the results.", "values": {"mean_charges_e": {"K": 0.79, "Ag": 0.09, "Am": 1.34, "Te": -0.58}, "charges_of_unlike_sites_e": {"Te1": -0.82, "Te2": -0.68, "Te3": -0.41}, "mean_basin_volumes_Å3": {"K": 20.9, "Ag": 20.8, "Am": 22.9, "Te": 35.7}}, "structure": {"cell": {"a": 4.46, "c": 22.952}, "sites": [["K", "2a", 0, 0, 0], ["Ag", "4b", 0, 0.5, 0.139], ["Am", "2a", 0, 0, 0.7661], ["Te", "2a", 0, 0, 0.2232], ["Te", "2a", 0, 0, 0.5635], ["Te", "4b", 0, 0.5, 0.3734]], "relaxed_in": "r²SCAN+rVV10", "starting_structure": "a calculated one, made by putting other elements into a structure from the Materials Project or the Crystallography Open Database, with its cell estimated from like compounds, by learned potentials and a fit to DFT's volumes"}, "ground_state": {"method": "r²SCAN+rVV10", "program": "our DFT code", "energy_above_hull_meV_per_atom": 2, "magnetic_order": "ferromagnetic", "kind_of_order_is_decided_in_this_method": false}, "notes_on_the_results": {"notes": ["The remaining notes are on the crystal's structure and ground state.", "The magnetic order is undecided, since the lowest states are too close to rank with confidence."]}, "run_times": {"this_property": ["Our DFT code, r²SCAN+rVV10 single point with Bader charges (8 atoms, 512 k-points, spin-polarised): 1.8 min on 16 vCPUs (Intel Xeon)."]}}